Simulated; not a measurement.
{"formula": "WO2F", "space_group": "Pc", "property": "band gap and magnetic moments under pressure", "method": {"name": "r²SCAN+U (U = 3 eV on W), from cells of slightly less and more volume with the shape and atoms relaxed, at 0 K", "program": "dft", "known_error": "In our tests of r²SCAN on nine mostly stiff crystals without moments, the gap's dE/d ln V was on average 1.0 eV from the measured one and its dE/dP 7 meV per GPa, though a soft crystal's error per GPa can be many times that, and those tests say nothing of a magnet's slopes."}, "notes": ["The slopes leave out spin–orbit coupling, which can change them.", "The remaining notes are on the crystal's structure and ground state.", "The gap in r²SCAN+U may be too narrow, but a U on Mo or W can also open a gap in a crystal that is really a metal.", "The magnetic orders were compared without spin–orbit coupling, which is strong on W, and can change which is lowest.", "r²SCAN+U can choose the wrong magnetic order, or give one to a crystal that really has none.", "A U can give moments to a compound with one d electron that really has none, as it does the metal SrVO₃, and VO₂, whose ions really pair.", "With a U, an order of the d orbitals can distort a crystal far more than it really does."], "caution": "Some of these results are doubtful; see the notes after them.", "values": {"gap_slope_with_pressure_meV_per_GPa": null, "gap_slope_with_log_volume_eV": null, "least_direct_gap_slope_with_log_volume_eV": null, "log_moment_slope_with_log_volume": null, "hydrostatic_bulk_modulus_GPa": null}, "structure": {"cell": {"a": 5.536, "b": 5.561, "c": 9.344, "beta": 126.29}, "sites": [["W", "2a", 0, 0.2233, 0], ["W", "2a", 0.4446, 0.2761, 0.4994], ["O", "2a", 0.1778, 0.0429, 0.4987], ["O", "2a", 0.2297, 0.25, 0.2543], ["O", "2a", 0.2395, 0.4558, 0.9977], ["O", "2a", 0.7143, 0.2511, 0.7456], ["F", "2a", 0.6878, 0.0219, 0.0011], ["F", "2a", 0.7453, 0.4992, 0.0024]], "relaxed_in": "r²SCAN+U (U = 3 eV on W)", "starting_structure": "a calculated one from the Alexandria database"}, "ground_state": {"method": "r²SCAN+U", "program": "dft", "energy_above_hull_meV_per_atom": 0, "band_gap_eV": 0.89, "band_gap_with_spin_orbit_eV": 0.73, "magnetic_order": "antiferromagnetic"}, "notes_on_the_results": {"notes": ["Under pressure the structure rearranges, with atoms moving by up to 0.14 Å, so the numbers that follow may be far off, and don't count as results. With 2% less and more volume (steps of 0.02 in ln V), and the shape and atoms relaxed, in the same magnetic order, the pressure changes by +1.16 and −1.74 GPa, which is a bulk modulus of 72.4 GPa. Each 1% of volume changes a by 0.43%, b by 0.42% and c by 0.27%, and the angles too. The r²SCAN+U gap changes by +22 meV when squeezed and by −6 meV when stretched. Those make no single slope. The squeezed side alone gives a dE/d ln V of −1.11 eV and the stretched side −0.32, and neither counts as a result. The least direct gap changes by +30 meV when squeezed and by −10 meV when stretched. Those make no single slope. The squeezed side alone gives a dE/d ln V of −1.51 eV and the stretched side −0.49, and neither counts as a result. The integral of the spin density's size, which is 0.24 μB per atom, changes by +0.48% when squeezed and by −0.08% when stretched, so d ln m/d ln V is −0.14.", "The remaining notes are on the crystal's structure and ground state.", "The crystal's structure is within 0.1 Å of space group Pmn2_1.", "The crystal's relaxation began in space group Cc with 8 atoms in the primitive cell, and didn't keep that symmetry.", "The lowest calculated mixture of competing phases rests on the fitted energy of W, with which that metal's compounds are usually off by 0.1 eV for each of its atoms, and seldom by over 0.3. Alloys and other metal-rich compounds of W are left out in r²SCAN+U, and one of them might lower the mixture.", "Against the structure on which the magnetic orders were first compared, the lowest one's relaxation shifts atoms by up to 0.32 Å.", "The ground state's band edges weren't searched for again with spin–orbit coupling, so its gap with that may be too wide."]}, "run_times": {"this_property": ["r²SCAN+U relaxation in a fixed cell, 11 runs (32 atoms, 100 k-points, spin-polarised): from 3.0 min to 11 min (both of those: 9 steps) on 16 vCPUs, summing to 80 min.", "r²SCAN+U single point with band energies, 3 runs (32 atoms, 100 k-points, spin-polarised): from 95 s (bands at 51 k-points) to 2.7 min (bands at 89 k-points) on 16 vCPUs, summing to 5.9 min.", "Together these used 23 vCPU-hours."]}}